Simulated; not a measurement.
{"formula": "KTaB2O6", "space_group": "Pmn2_1", "property": "piezoelectric response", "method": {"name": "r²SCAN, from the Berry phases and stresses of strained cells, the Born charges and the vibrations at Γ, at 0 K", "program": "dft", "known_error": "In our tests of r²SCAN on three crystals like wurtzite, d₃₃ was 2 to 20% from the measured one, and a soft crystal's coefficients, or those whose electrons' and atoms' parts largely cancel, can be much further off."}, "notes": ["The values leave out spin–orbit coupling.", "The remaining notes are on the crystal's structure and ground state.", "In a wide-gap oxide of Ti, V, Nb, Ta, Mo or W, the gap in r²SCAN is typically 0 to 15% below the measured edge of absorption, by our tests."], "structure": {"cell": {"a": 7.429, "b": 3.91, "c": 9.285}, "sites": [["K", "2a", 0, 0.0279, 0], ["Ta", "2a", 0, 0.3125, 0.3923], ["B", "4b", 0.1661, 0.5156, 0.6808], ["O", "2a", 0, 0.5433, 0.7513], ["O", "2a", 0, 0.8414, 0.3929], ["O", "4b", 0.1833, 0.3617, 0.5509], ["O", "4b", 0.191, 0.3407, 0.2478]], "relaxed_in": "r²SCAN", "starting_structure": "a calculated one from the Materials Project"}, "values": {"largest_longitudinal_e_C_per_m2": null, "largest_longitudinal_d_pC_per_N": null, "largest_shear_d_pC_per_N": null, "size_of_hydrostatic_d_pC_per_N": null, "largest_longitudinal_g_mV_m_per_N": null, "largest_thickness_coupling_k2_percent": null, "largest_shear_thickness_coupling_k2_percent": null, "largest_clamped_film_e31f_C_per_m2": null, "largest_harvesting_figure_GPa": null, "e_C_per_m2": null, "d_pC_per_N": null}, "ground_state": {"method": "r²SCAN", "program": "dft", "energy_above_hull_meV_per_atom": 13, "magnetic_order": "none"}, "notes_on_the_results": {"notes": ["No reliable coefficients were found. The lowest vibration at Γ has a frequency of 13i cm⁻¹, which is within its error of zero, so the calculation can't tell whether the crystal would distort. That vibration's kinetic energy is 66% O, 12% B, 11% Ta and 10% K."]}, "run_times": {"this_property": ["r²SCAN DFPT Γ-point phonons, permittivity and Born charges with their ground state (20 atoms, 40 k-points, further k-points of its own for the field's response): 42 s on 16 vCPUs (AMD EPYC)."]}}